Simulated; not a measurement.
{"formula": "BiMg30MnO32", "space_group": "P4/mmm", "property": "electric field gradients and quadrupole couplings", "method": {"name": "r²SCAN+U (U = 1.7 eV on Mn)", "program": "dft", "known_error": "In our tests on 74 crystals, none a known magnet or with a U, 83 quadrupole couplings lay typically 10% from the measured ones, but small ones can be far off, and in four salts with nearly degenerate d orbitals Fe's Mössbauer splittings were mostly 1.6 to 3 times too large."}, "notes": ["The gradients are for atoms at rest. Vzz is the tensor's principal value of largest size. A coupling is the size of eQVzz/h, for the isotope's tabulated quadrupole moment Q (Stone, IAEA, INDC(NDS)-0833, 2021, and for Bi arXiv:2503.19488). A site's number counts its element's sites in the structure's order. The gradients are calculated with harder PAW data than usual, which can change the gradients at elements other than Bi by about a tenth.", "Spin–orbit coupling is left out, which can move the gradients at and beside Bi. In our tests it moved some heavy elements' by next to nothing, and Bi's in Bi₂Se₃ by over half.", "The gradients are those of the magnetic state, whose order, uneven filling of the orbitals or slight distortion can give a site a gradient or an asymmetry that the structure's symmetry forbids. Where it makes a site's atoms differ, the largest is given. An NQR line leaves out the hyperfine field of that order, which would split it.", "The remaining notes are on the crystal's structure and ground state.", "The ground state's band edges weren't searched for again with spin–orbit coupling, so its gap with that may be too wide. The ground state's two gaps alone don't show whether spin–orbit coupling has inverted the bands.", "In our tests on oxides, the gap in r²SCAN with a U missed measured ones by 0.5 eV on average, and was about as often too wide as too narrow.", "With spin–orbit coupling a gap in r²SCAN+U is usually too narrow, unless the bands are inverted, so it needn't be nearer the real one than the gap without.", "r²SCAN+U can choose the wrong magnetic order, or give one to a crystal that really has none."], "caution": "The crystal's structure or ground state is in some doubt; see the notes after the results.", "structure": {"cell": {"a": 8.49, "c": 8.642}, "sites": [["Bi", "1a", 0, 0, 0], ["Mg", "1b", 0, 0, 0.5], ["Mg", "1d", 0.5, 0.5, 0.5], ["Mg", "2e", 0, 0.5, 0.5], ["Mg", "2f", 0, 0.5, 0], ["Mg", "4j", 0.2552, 0.2552, 0], ["Mg", "4k", 0.2507, 0.2507, 0.5], ["Mg", "8s", 0.2531, 0, 0.2574], ["Mg", "8t", 0.2493, 0.5, 0.2523], ["Mn", "1c", 0.5, 0.5, 0], ["O", "2g", 0, 0, 0.2844], ["O", "2h", 0.5, 0.5, 0.2573], ["O", "4i", 0, 0.5, 0.2538], ["O", "4l", 0.2705, 0, 0], ["O", "4m", 0.2564, 0, 0.5], ["O", "4n", 0.2465, 0.5, 0], ["O", "4o", 0.2507, 0.5, 0.5], ["O", "8r", 0.2503, 0.2503, 0.2492]], "relaxed_in": "r²SCAN+U (U = 1.7 eV on Mn)", "starting_structure": "a calculated one from the Materials Project"}, "values": {"sites": {"Bi": {"Vzz_1e21_V_per_m2": -164, "asymmetry": 0.0, "Vzz_axis": "along c (towards a neighbouring O)", "isotope": "209Bi", "quadrupole_coupling_size_MHz": 1673, "highest_NQR_line_MHz": 279}, "Mg1": {"Vzz_1e21_V_per_m2": -5.37, "asymmetry": 0.0, "isotope": "25Mg", "quadrupole_coupling_size_MHz": 25.8, "highest_NQR_line_MHz": 7.75}, "Mg2": {"Vzz_1e21_V_per_m2": -0.178, "asymmetry": 0.0, "isotope": "25Mg", "quadrupole_coupling_size_MHz": 0.856, "highest_NQR_line_MHz": 0.257}, "Mg3": {"Vzz_1e21_V_per_m2": -0.84, "asymmetry": 0.09, "isotope": "25Mg", "quadrupole_coupling_size_MHz": 4.06, "highest_NQR_line_MHz": 1.21}, "Mg4": {"Vzz_1e21_V_per_m2": -2.5, "asymmetry": 0.58, "isotope": "25Mg", "quadrupole_coupling_size_MHz": 12.0, "highest_NQR_line_MHz": 3.41}, "Mg5": {"Vzz_1e21_V_per_m2": -0.55, "asymmetry": 0.19, "isotope": "25Mg", "quadrupole_coupling_size_MHz": 2.62, "highest_NQR_line_MHz": 0.782}, "Mg6": {"Vzz_1e21_V_per_m2": 0.59, "asymmetry": 0.3, "isotope": "25Mg", "quadrupole_coupling_size_MHz": 2.82, "highest_NQR_line_MHz": 0.832}, "Mg7": {"Vzz_1e21_V_per_m2": 0.59, "asymmetry": 0.52, "isotope": "25Mg", "quadrupole_coupling_size_MHz": 2.84, "highest_NQR_line_MHz": 0.813}, "Mg8": {"Vzz_1e21_V_per_m2": 0.48, "asymmetry": 0.05, "isotope": "25Mg", "quadrupole_coupling_size_MHz": 2.3, "highest_NQR_line_MHz": 0.689}, "Mn": {"Vzz_1e21_V_per_m2": 2.1, "asymmetry": 0.0, "isotope": "55Mn", "quadrupole_coupling_size_MHz": 16.8, "highest_NQR_line_MHz": 5.03}, "O1": {"Vzz_1e21_V_per_m2": -4.12, "asymmetry": 0.0, "isotope": "17O", "quadrupole_coupling_size_MHz": 2.55, "highest_NQR_line_MHz": 0.766}, "O2": {"Vzz_1e21_V_per_m2": 0.4, "asymmetry": 0.0, "isotope": "17O", "quadrupole_coupling_size_MHz": 0.246, "highest_NQR_line_MHz": 0.074}, "O3": {"Vzz_1e21_V_per_m2": 0.44, "asymmetry": 0.22, "isotope": "17O", "quadrupole_coupling_size_MHz": 0.274, "highest_NQR_line_MHz": 0.081}, "O4": {"Vzz_1e21_V_per_m2": -0.82, "asymmetry": 0.07, "isotope": "17O", "quadrupole_coupling_size_MHz": 0.509, "highest_NQR_line_MHz": 0.152}, "O5": {"Vzz_1e21_V_per_m2": 0.97, "asymmetry": 0.76, "isotope": "17O", "quadrupole_coupling_size_MHz": 0.602, "highest_NQR_line_MHz": 0.166}, "O6": {"Vzz_1e21_V_per_m2": -0.64, "asymmetry": 0.47, "isotope": "17O", "quadrupole_coupling_size_MHz": 0.395, "highest_NQR_line_MHz": 0.114}, "O7": {"Vzz_1e21_V_per_m2": -0.47, "asymmetry": 0.44, "isotope": "17O", "quadrupole_coupling_size_MHz": 0.291, "highest_NQR_line_MHz": 0.084}, "O8": {"Vzz_1e21_V_per_m2": 0.34, "asymmetry": 0.45, "isotope": "17O", "quadrupole_coupling_size_MHz": 0.212, "highest_NQR_line_MHz": 0.061}}}, "ground_state": {"method": "r²SCAN+U", "program": "dft", "energy_above_hull_meV_per_atom": 103, "magnetic_order": "antiferromagnetic"}, "notes_on_the_results": {"notes": ["By Löwdin's projections, Bi's p orbital along the axis of Vzz holds 1.20 electrons, and the two across it 0.59 each on average. These counts move charge from anions to cations, so they compare only between sites with like neighbours, and to about 0.03 electron. In our tests such counts followed large changes of a gradient, but not always those of about 10%.", "The remaining notes are on the crystal's structure and ground state.", "The electrons with a U may settle in several states, and this is the lowest that a search found in this cell."]}, "run_times": {"this_property": ["r²SCAN+U single point with electric field gradients (128 atoms, 36 k-points, spin-polarised, 800 eV cutoff): 3.2 min on 32 vCPUs (Intel Xeon).", "r²SCAN+U single point (128 atoms, 36 k-points, spin-polarised): 6.0 min on 16 vCPUs (Intel Xeon).", "Together these used 3.3 vCPU-hours."]}}